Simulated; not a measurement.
{"formula": "Bi(HSeO3)(SeO3)", "space_group": "Cmc2_1", "property": "band gap under pressure", "method": {"name": "r²SCAN+rVV10, from cells of slightly less and more volume with the shape and atoms relaxed, at 0 K", "program": "dft", "known_error": "In our tests of r²SCAN on nine mostly stiff crystals without moments, the gap's dE/d ln V was on average 1.0 eV from the measured one and its dE/dP 7 meV per GPa, though a soft crystal's error per GPa can be many times that."}, "notes": ["The slopes leave out spin–orbit coupling, which can change them.", "The remaining notes are on the crystal's structure and ground state.", "Without spin–orbit coupling, a wide gap in r²SCAN+rVV10 of an oxide of Bi is typically within about 10% of the measured edge of absorption.", "With spin–orbit coupling a gap in r²SCAN+rVV10 is usually too narrow, so it needn't be nearer the real one than the gap without."], "caution": "The crystal's structure or ground state is in some doubt; see the notes after the results.", "structure": {"cell": {"a": 5.704, "b": 6.706, "c": 17.17}, "sites": [["Bi", "4a", 0, -0.0634, 0], ["H", "4a", 0, 0.2844, 0.2859], ["Se", "4a", 0, 0.3576, 0.1072], ["Se", "4a", 0, 0.5528, 0.3684], ["O", "4a", 0, 0.2602, 0.0119], ["O", "4a", 0, 0.4268, 0.2756], ["O", "8b", 0.2289, 0.4317, 0.4084], ["O", "8b", 0.2296, 0.4848, 0.5952]], "relaxed_in": "r²SCAN+rVV10", "starting_structure": "a calculated one from the Materials Cloud three-dimensional crystals database, as copied in the data set Massive Atomic Diversity"}, "values": {"gap_slope_with_pressure_meV_per_GPa": null, "gap_slope_with_log_volume_eV": null, "least_direct_gap_slope_with_log_volume_eV": null, "hydrostatic_bulk_modulus_GPa": null}, "ground_state": {"method": "r²SCAN+rVV10", "program": "dft", "energy_above_hull_meV_per_atom": 49, "band_gap_eV": 4.09, "band_gap_with_spin_orbit_eV": 3.59, "magnetic_order": "none"}, "notes_on_the_results": {"notes": ["Under pressure the structure rearranges, with atoms moving by up to 0.15 Å, so the numbers that follow may be far off, and don't count as results. With 2% less and more volume (steps of 0.02 in ln V), and the shape and atoms relaxed, the pressure changes by +0.22 and −0.24 GPa, which is a bulk modulus of 11.4 GPa. Each 1% of volume changes a by 0.09%, b by 0.39% and c by 0.52%. The r²SCAN+rVV10 gap changes by −110 meV when squeezed and by +82 meV when stretched. Those make no single slope. The squeezed side alone gives a dE/d ln V of 5.48 eV and the stretched side 4.08, and neither counts as a result. The least direct gap changes by −92 meV when squeezed and by +66 meV when stretched. Those make no single slope. The squeezed side alone gives a dE/d ln V of 4.61 eV and the stretched side 3.28, and neither counts as a result.", "The remaining notes are on the crystal's structure and ground state.", "The crystal's relaxation moved far from the starting structure.", "Another structure of this formula, in space group Cc, lies 22 meV per atom below the crystal."]}, "run_times": {"this_property": ["r²SCAN+rVV10 relaxation in a fixed cell, 6 runs (20 atoms, 144 k-points): from 13 s (1 step) to 76 s (8 steps) on 16 vCPUs, summing to 4.3 min.", "r²SCAN+rVV10 single point with band energies, 3 runs (20 atoms, 32 k-points, bands at 38 k-points): 7 to 13 s each on 16 vCPUs, summing to 27 s.", "Together these used 76 vCPU-minutes."]}}